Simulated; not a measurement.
{"property": "how strain changes a point defect's energies", "host": "fluorite-type NiSi2", "formula": "NiSi2", "defect": "a vacancy of Si", "symbol": "v_Si", "method": "Plane-wave PAW DFT, in a supercell of 96 sites with 6×6×6 k-points, Methfessel–Paxton smearing of 0.2 eV and the defect's own symmetry, at 0 K and without vibrations, dispersion or spin–orbit coupling. It started on that site and was rattled and relaxed, and no other site was searched. PBEsol relaxed the atoms to 0.005 eV/Å without strain, and to 0.01 at each strain of the series. r²SCAN and RPBE each moved the atoms again, without strain. Each method has its own lattice and elastic constants, and its cutoff's middle is 390 eV in PBEsol, 570 eV in r²SCAN and 390 eV in RPBE. Each relaxed cell was searched for lower electronic states of that symmetry. A strained one starts from the unstrained structure and magnetic order, so another form may come lower under strain. Dipoles come from the stress less the perfect supercell's, averaged over the defect's own symmetry.", "known_error": "On about 4×4×4 k-points the main method (PBEsol, or RPBE in Fe, Co and Ni) missed 63 measured volumes of solutes and vacancies in elemental metals by just over 25% of their mean size on average, with every clear sign right, which narrowly fails a mark that was set beforehand. It was worst in iron and for both vacancies that were checked, whose contractions came out about twice the measured ones. No compound was checked. The series' departures from straight lines depend on the k-mesh, and are unsure.", "definitions": "Strain and stress are positive in tension. The conventional cell's a lies along x and its b in the plane of x and y, and tensors are listed as xx, yy, zz, yz, xz and xy. The elastic dipole is minus the formation energy's slope in the strain, with the atoms' chemical potentials fixed. The relaxation volume is that energy's slope in the pressure, where 1 Å³ is 6.24 meV/GPa. It's the crystal's change of volume at a fixed number of sites. An atom's listed neighbours are only its nearest, and may leave out bonds that are over about a tenth longer. So these volumes and the series leave out the new site that a vacancy's atom may take elsewhere, which its formation volume and enthalpy would include. Under biaxial strain the crystal is a film on the named plane with a free face, and under uniaxial stress a bar along the named direction with free sides, both by linear elasticity.", "notes": [], "host_crystal": {"space_group": "Fm-3m", "a_b_c_Å": {"PBEsol": [5.39, 5.39, 5.39], "r²SCAN": [5.386, 5.386, 5.386], "RPBE": [5.479, 5.479, 5.479]}, "volume_per_atom_Å3": {"PBEsol": 13.05, "r²SCAN": 13.02, "RPBE": 13.7}, "bulk_modulus_GPa": {"PBEsol": 160, "r²SCAN": 162, "RPBE": 138}, "elastic_constants_in_PBEsol_GPa": {"C11": 198, "C12": 141, "C44": 81}}, "structure_in_PBEsol": {"point_group_within_0.04_Å": "-43m", "in_words": "A site of Si, which in the perfect crystal has 4 neighbours at a mean 2.33 Å, is empty, with 4 Ni at 2.43 Å from its middle.", "nearest_atoms_Å": ["Ni -1.40 -1.40 -1.40", "Ni 1.40 1.40 -1.40", "Ni 1.40 -1.40 1.40", "Ni -1.40 1.40 1.40"]}, "elastic_dipole_eV": {"PBEsol": [-8.4, -8.4, -8.4, 0.0, 0.0, 0.0], "r²SCAN": [-8.8, -8.8, -8.8, 0.0, 0.0, 0.0], "RPBE": [-7.1, -7.1, -7.1, 0.0, 0.0, 0.0]}, "relaxation_volume_Å3": {"PBEsol": -8.4, "r²SCAN": -8.7, "RPBE": -8.2}, "slopes_of_the_formation_energy": {"meV_per_%_of_biaxial_strain": {"(0 0 1)": {"PBEsol": 48, "r²SCAN": 54, "RPBE": 41}}, "meV_per_%_of_strain_under_uniaxial_stress": {"[1 0 0]": {"PBEsol": 14, "r²SCAN": 16, "RPBE": 12}}}, "agreement_of_the_methods": "Each of the defect's volumes and slopes has 3 methods. Of the 3 that aren't close to zero, they agree on every sign, and their range is a median 23% of the largest size.", "series_in_PBEsol": {"hydrostatic_pressure": {"volume_change_%": [-1.5, 0.0, 1.5], "pressure_GPa": [2.49, 0.0, -2.32], "defect": {"change_in_formation_energy_meV": [-132, 0, 121], "mean_distance_from_an_empty_site_of_Si_to_its_neighbours_Å": [2.413, 2.428, 2.444]}}, "biaxial_strain_on_(0 0 1)": {"strain_%": [-2.0, -1.0, 0.0, 1.0, 2.0], "stress_GPa": [-3.0, -1.44, 0.0, 1.37, 2.76], "volume_change_per_unit_strain": 0.57, "defect": {"change_in_formation_energy_meV": [-60, -32, 0, 68, 155], "mean_distance_from_an_empty_site_of_Si_to_its_neighbours_Å": [2.416, 2.422, 2.428, 2.434, 2.44]}}, "uniaxial_stress_along_[1 0 0]": {"strain_%": [-1.0, 0.0, 1.0], "stress_GPa": [-0.8, 0.0, 0.81], "volume_change_per_unit_strain": 0.17, "defect": {"change_in_formation_energy_meV": [-7, 0, 21], "mean_distance_from_an_empty_site_of_Si_to_its_neighbours_Å": [2.426, 2.428, 2.43]}}}, "run_times": ["PBEsol relaxation, in the DFT code (95 atoms): 19 s on 16 vCPUs (AMD EPYC).", "PBEsol relaxation and search for lower states of the perfect supercell, in the DFT code (96 atoms): 55 s on 16 vCPUs (AMD EPYC).", "PBEsol relaxation and search for lower states, in the DFT code (95 atoms): 84 s on 16 vCPUs (AMD EPYC).", "PBEsol relaxations and searches for lower states under strain of the perfect supercell, in the DFT code, 3 runs (96 atoms): 97 to 246 s each on 16 vCPUs (AMD EPYC).", "PBEsol relaxations and searches for lower states under strain, in the DFT code, 3 runs (95 atoms): 193 to 752 s each on 16 vCPUs (AMD EPYC).", "r²SCAN relaxation and search for lower states of the perfect supercell, in the DFT code (96 atoms): 91 s on 16 vCPUs (AMD EPYC).", "r²SCAN relaxation and search for lower states, in the DFT code (95 atoms): 289 s on 16 vCPUs (AMD EPYC).", "RPBE relaxation and search for lower states of the perfect supercell, in the DFT code (96 atoms): 55 s on 16 vCPUs (AMD EPYC).", "RPBE relaxation and search for lower states, in the DFT code (95 atoms): 94 s on 16 vCPUs (AMD EPYC)."]}